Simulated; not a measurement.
{"formula": "Re2C", "space_group": "P6_3/mmc", "property": "relaxed structure and ground state", "method": {"name": "optB86b-vdW", "program": "VASP 6.6.1", "in_general": "The crystal is relaxed with density functional theory in VASP, a plane-wave PAW code, using optB86b-vdW, a nonlocal van der Waals functional, with spin. DFT starts from a learned potential's guess (PET-MAD or PET-OMat) where that lies near the starting structure, and from the starting structure too where the guess goes far. A few collinear magnetic orders are tried wherever a moment survives, and the relaxation keeps the starting symmetry unless such an order lowers it. All this is at 0 K, for perfectly ordered crystals, without zero-point energy, spin–orbit coupling or a Hubbard U. VASP gives the energies, forces and stresses, and our own optimiser moves the atoms and the cell, with the stress corrected for the finite cutoff."}, "structure": {"cell": {"a": 2.851, "c": 9.869}, "sites": [["Re", "4f", "1/3", "2/3", 0.6082], ["C", "2c", "1/3", "2/3", 0.25]], "relaxed_in": "optB86b-vdW", "starting_structure": "a calculated one from the Materials Project", "before_relaxation": {"space_group": "P6_3/mmc", "cell": {"a": 2.856, "c": 9.863}, "sites": [["Re", "4f", "1/3", "2/3", 0.6083], ["C", "2c", "1/3", "2/3", 0.25]]}}, "values": {"volume_Å3_per_atom": 11.58, "density_g_per_cm3": 18.38, "formation_energy_eV_per_atom": -0.095, "band_gap_eV": 0.0, "magnetic_order": "none"}, "notes_on_the_results": {"notes": ["Relaxed Re₂C: space group P6_3/mmc, 6 atoms in the primitive cell, 11.58 Å³ per atom, 18.38 g/cm³", "Neighbours: Re has 3 C at 2.16 Å and 10 Re (3 at 2.70, 1 at 2.80 and 6 at 2.85 Å). C has 6 Re at 2.16 Å [CRe₆ trigonal prism].", "Formation energy: −0.095 eV per atom, from hcp Re (space group P6_3/mmc) and graphite (space group P6_3/mmc).", "Magnetism: no moments. No lower state came from starting with parallel spins.", "Band gap (optB86b-vdW): none, so it is a metal. The density of states at the Fermi level, averaged over about 0.1 eV, is 0.24 per eV per atom."]}, "run_times": {"this_calculation": ["VASP, optB86b-vdW single point, 4 runs (6 atoms): from 21 s (484 k-points, light settings) to 48 s (784 k-points) on 16 vCPUs, summing to 2.3 min.", "The learned potential PET-OMat, finite-difference Hessian to precondition DFT's relaxation (6 atoms): 10 s on 4 vCPUs (AMD EPYC).", "VASP, optB86b-vdW relaxation (6 atoms, 363 k-points, 3 steps): 94 s on 16 vCPUs (Intel Xeon).", "VASP, optB86b-vdW single point with band energies (6 atoms, 784 k-points, bands at 148 k-points): 59 s on 16 vCPUs (Intel Xeon).", "Together these used 79 vCPU-minutes."]}}